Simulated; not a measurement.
{"formula": "Sc6IrO12", "space_group": "R-3", "property": "orbital make-up of the electronic states", "method": {"name": "r²SCAN, with Löwdin's projections of the states", "program": "our DFT code", "known_error": "In our tests on 61 crystals, our DFT code and VASP agreed within 0.05 eV on a centre and 1 point on a share nine times in ten, but another choice of orbitals often changes a share by 10 to 60% of itself, and typically moves a centre by 0.1 eV, or by 0.3 for an early metal's d and 0.7 for a metal's p."}, "notes": ["Our DFT code projects the states on free atoms' orbitals, made orthogonal by Löwdin's method, and our own script averages over energy, so counts and shares are approximate.", "A shell's centre is the mean energy of the middle 80% of its filled states, over all its element's atoms, and its marks are the means around their 10% and 90% points. Its count includes its share of the bonds, so a formally empty shell has one too.", "What a shell has below the lowest energy that is counted, as in the 2s bands of N, O and F, is left out, so its count can be short.", "Energies are from the valence-band top, and states are counted down to −12 eV. A shell may have gaps between its marks, so its centre is a mean and needn't be a level. Weight in a distant band can pull a mark far out, and the centre too.", "The shares of the highest filled and the lowest empty state are means over any states that are degenerate with them. Those within 0.3 eV can differ, since a flatter band nearby can outweigh that state.", "The rest of the states lies in shells that aren't named, such as most elements' outer s, or in no orbital, as between the atoms. Most metals' empty p shells aren't projected on, so their neighbours' counts and shares take in part of that weight.", "The d shell of Sc is wide enough to take in part of the neighbours' states, so its weight in the filled states can be too high.", "These states are calculated without spin–orbit coupling, which would split Ir 5d.", "The remaining notes are on the crystal's structure and ground state.", "With spin–orbit coupling a gap in r²SCAN is usually too narrow, so it needn't be nearer the real one than the gap without.", "The magnetic orders were compared without spin–orbit coupling, which is strong on Ir, and can change which is lowest.", "r²SCAN can choose the wrong magnetic order, or give one to a crystal that really has none."], "caution": "The crystal's structure or ground state is in some doubt; see the notes after the results.", "values": {"filled_shells": {"Sc 3d": {"electrons_per_atom": 1.2, "centre_eV": -2.93, "lower_mark_eV": -4.6, "upper_mark_eV": -1.3}, "Ir 5d": {"electrons_per_atom": 6.0, "centre_eV": -4.97, "lower_mark_eV": -6.5, "upper_mark_eV": -0.4}, "O 2p": {"electrons_per_atom": 4.9, "centre_eV": -2.56, "lower_mark_eV": -5.0, "upper_mark_eV": -0.9}}, "shares_within_0.3_eV_of_the_valence_band_top_percent": {"O 2p": 62, "Ir 5d": 31, "Sc 3d": 4, "the rest": 3}, "shares_within_0.3_eV_of_the_conduction_band_bottom_percent": {"Ir 5d": 50, "O 2p": 42, "Sc 3d": 5, "the rest": 3}, "shares_of_the_highest_filled_state_percent": {"O 2p": 64, "Ir 5d": 31, "Sc 3d": 2, "the rest": 2}, "shares_of_the_lowest_empty_state_percent": {"Ir 5d": 51, "O 2p": 40, "Sc 3d": 5, "the rest": 3}}, "structure": {"cell": {"a": 9.237, "c": 8.721}, "sites": [["Sc", "18f", 0.0343, 0.2498, 0.64], ["Ir", "3a", 0, 0, 0], ["O", "18f", 0.0271, 0.188, 0.8815], ["O", "18f", 0.0252, 0.2177, 0.3953]], "relaxed_in": "r²SCAN", "starting_structure": "a calculated one from the Alexandria database"}, "ground_state": {"method": "r²SCAN", "program": "our DFT code", "energy_above_hull_meV_per_atom": 4, "magnetic_order": "antiferromagnetic"}, "notes_on_the_results": {"notes": ["The remaining notes are on the crystal's structure and ground state.", "The ground state's band edges weren't searched for again with spin–orbit coupling, so its gap with that may be too wide.", "Without a U, the gap in r²SCAN of a compound with moments on an open d shell can be several times too narrow."]}, "run_times": {"this_property": ["Our DFT code, r²SCAN single point with density of states (38 atoms, 75 k-points, 500-point k-mesh for the density of states, spin-polarised): 4.4 min on 16 vCPUs (AMD EPYC)."]}}